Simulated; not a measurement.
{"formula": "PdSe2", "space_group": "Pbca", "property": "band gap", "method": {"name": "HSE06, without phonons or spin–orbit coupling, but for the values that name the coupling", "program": "dft", "known_error": "In our tests on nine compounds of Pd, Pt or Ir without moments, none an oxide, fluoride or chloride, HSE06 missed the measured gap by 0.3 eV on average, either way."}, "notes": ["HSE06's band edges were sought on its k-mesh, at points where the ground state's bands lie at or near their edges, and where its own levels pointed to a narrower gap. So a place that symmetry doesn't fix is usually taken from those bands, and is only rough.", "The change that spin–orbit coupling makes to the gap is from HSE06 made self-consistent with it.", "Coordinates of k are in the reciprocal axes of the conventional cell.", "The remaining notes are on the crystal's structure and ground state.", "A real form can lie above another if it is made at high pressure or temperature. DFT can also misrank two forms, as r²SCAN puts rutile above anatase, and hcp Co above bcc."], "caution": "The crystal's structure or ground state is in some doubt; see the notes after the results.", "structure": {"cell": {"a": 5.772, "b": 5.898, "c": 7.707}, "sites": [["Pd", "4a", 0, 0, 0], ["Se", "8c", 0.1116, 0.1186, 0.4063]], "relaxed_in": "r²SCAN+rVV10", "starting_structure": "a measured one from the Crystallography Open Database"}, "values": {"band_gap_eV": 0.56, "gap_type": "indirect", "valence_top_at": "Γ", "conduction_bottom_at": "near k = (0.36, 0.44, 0)", "least_direct_gap_eV": 1.24, "least_direct_gap_at": "near k = (0.25, 0, 0)", "band_gap_with_spin_orbit_eV": 0.56, "least_direct_gap_with_spin_orbit_eV": 1.24}, "measured": ["The measured band gap is about 0.5 eV, an indirect gap, at an unstated temperature, by optical absorption, on exfoliated flakes, taken here to be of the form with space group Pbca (Zhang et al., Applied Physics Letters, 2019).", "A measured gap includes the effects of vibrations and of spin–orbit coupling, which usually narrow it, and an optical one is lower again by the exciton's binding. Where the gap is indirect, a value that isn't said to be direct or indirect may be the lowest direct gap.", "Measured: band gap 0.4 eV (distorted pyrite-type orthorhombic).", "Measured: band gap 0.5 eV (layered pentagonal, optical transmission and reflection).", "Measured: band gap 0.4 eV (orthorhombic, polycrystal, thermal gap, p-type)."], "ground_state": {"method": "r²SCAN+rVV10", "program": "dft", "energy_above_hull_meV_per_atom": 9, "band_gap_eV": 0.0, "magnetic_order": "none"}, "notes_on_the_results": {"notes": ["The structure was relaxed as a metal's, since r²SCAN+rVV10 leaves it no gap.", "The remaining notes are on the crystal's structure and ground state.", "The crystal lies 9 meV per atom above another structure of this formula, one built by analogy with a form of PtSe₂, in space group P-3m1.", "The ground state's bands, in r²SCAN+rVV10, touch or overlap only slightly, and that functional can close a real gap."]}, "run_times": {"this_property": ["HSE06 single point with band energies, 3 runs (12 atoms): from 71 s (36 k-points, bands at 5 k-points) to 5.9 min (64 k-points, bands at 4 k-points) on 16 vCPUs, summing to 8.3 min.", "HSE06 single point, 3 runs (12 atoms): from 25 s (24 k-points) to 54 s (64 k-points) on 16 vCPUs (AMD EPYC), summing to 1.8 min.", "r²SCAN+SOC single point with band energies (12 atoms, 96 k-points, with a search for the band edges): 12 min on 16 vCPUs (Intel Xeon).", "HSE06+SOC single point with band energies (12 atoms, 36 k-points, bands at 2 k-points): 9.1 min on 32 vCPUs (AMD EPYC).", "r²SCAN single point, 2 runs (12 atoms): 6 s (36 k-points) and 16 s (150 k-points) on 4 vCPUs (Intel Xeon).", "r²SCAN single point (12 atoms, 350 k-points): 7 s on 16 vCPUs (AMD EPYC).", "r²SCAN single point with band energies, 2 runs (12 atoms, 200 k-points): 15 s (bands at 149 k-points) and 47 s (bands at 513 k-points) on 16 vCPUs.", "r²SCAN single point with band energies (12 atoms, 200 k-points, bands at 20 k-points): 27 s on 4 vCPUs (Intel Xeon).", "Together these used 11 vCPU-hours."]}}